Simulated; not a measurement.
{"formula": "Cs2Bi2US6", "space_group": "C2/m", "property": "orbital make-up of the electronic states", "method": {"name": "r²SCAN+rVV10, with Löwdin's projections of the states", "program": "our DFT code", "known_error": "In our tests on 61 crystals, our DFT code and VASP agreed within 0.05 eV on a centre and 1 point on a share nine times in ten, but another choice of orbitals often changes a share by 10 to 60% of itself, and typically moves a centre by 0.1 eV, or by 0.3 for an early metal's d and 0.7 for a metal's p."}, "notes": ["Our DFT code projects the states on free atoms' orbitals, made orthogonal by Löwdin's method, and our own script averages over energy, so counts and shares are approximate.", "A shell's centre is the mean energy of the middle 80% of its filled states, over all its element's atoms, and its marks are the means around their 10% and 90% points. Its count includes its share of the bonds, so a formally empty shell has one too.", "Energies are from the valence-band top, and states are counted down to −12 eV, or −17 for Cs 5p, Bi 6s, Bi 6p, U 6d and S 3p. A shell may have gaps between its marks, so its centre is a mean and needn't be a level. Weight in a distant band can pull a mark far out, and the centre too.", "In reality the 5f states of U are much changed by spin–orbit coupling and by correlation, which are left out, so their figures are only a rough guide.", "The shares of the highest filled and the lowest empty state are means over any states that are degenerate with them. Those within 0.3 eV can differ, since a flatter band nearby can outweigh that state.", "The rest of the states lies in shells that aren't named, such as most elements' outer s, or in no orbital, as between the atoms. Most metals' empty p shells aren't projected on, so their neighbours' counts and shares take in part of that weight.", "The empty d shell of Cs isn't projected on, so the other atoms' shares take in part of that weight.", "The d shell of U is wide enough to take in part of the neighbours' states, so its weight in the filled states can be too high.", "These states are calculated without spin–orbit coupling, which would split Bi 6p and Cs 5p.", "The remaining notes are on the crystal's structure and ground state.", "A partly filled 5f shell has several states in r²SCAN, and a calculation can end in one that is up to 0.1 eV per atom above the lowest, with another gap and another ranking of the magnetic orders.", "The ground state's moments on uranium are the spins alone, without the orbital moments that spin–orbit coupling brings. The real moments on uranium, and their order, may be quite different, or they may vanish.", "r²SCAN puts the filled 5f levels of uranium too high and the empty ones too low, so the real gap may be much wider than r²SCAN's.", "The ground state's two gaps alone don't show whether spin–orbit coupling has inverted the bands.", "With spin–orbit coupling a gap in r²SCAN+rVV10 is usually too narrow, unless the bands are inverted, so it needn't be nearer the real one than the gap without.", "r²SCAN+rVV10 can choose the wrong magnetic order, or give one to a crystal that really has none."], "values": {"filled_shells": {"Cs 5p": {"electrons_per_atom": 6.0, "centre_eV": -8.99, "lower_mark_eV": -9.4, "upper_mark_eV": -8.7}, "Bi 6s": {"electrons_per_atom": 2.0, "centre_eV": -10.44, "lower_mark_eV": -13.9, "upper_mark_eV": -2.9}, "Bi 6p": {"electrons_per_atom": 2.1, "centre_eV": null, "lower_mark_eV": null, "upper_mark_eV": -3.1}, "U 6d": {"electrons_per_atom": 2.3, "centre_eV": null, "lower_mark_eV": null, "upper_mark_eV": -1.8}, "U 5f": {"electrons_per_atom": 2.9, "centre_eV": -0.7, "lower_mark_eV": -2.4, "upper_mark_eV": 0.0}, "S 3p": {"electrons_per_atom": 4.7, "centre_eV": -2.71, "lower_mark_eV": -4.6, "upper_mark_eV": -1.6}}, "shares_within_0.3_eV_of_the_valence_band_top_percent": {"U 5f": 88, "S 3p": 9, "Bi 6p": 1, "the rest": 1}, "shares_within_0.3_eV_of_the_conduction_band_bottom_percent": {"U 5f": 80, "S 3p": 15, "Bi 6p": 1, "the rest": 4}, "shares_of_the_highest_filled_state_percent": {"U 5f": 87, "S 3p": 10, "Bi 6p": 1, "the rest": 1}, "shares_of_the_lowest_empty_state_percent": {"U 5f": 82, "S 3p": 11, "Bi 6p": 2, "the rest": 4}}, "structure": {"cell": {"a": 7.088, "b": 12.218, "c": 8.525, "beta": 106.63}, "sites": [["Cs", "4g", 0, 0.1705, 0], ["Bi", "4h", 0, 0.3325, 0.5], ["U", "2c", 0, 0, 0.5], ["S", "4i", 0.2581, 0, 0.317], ["S", "8j", 0.2261, 0.1611, 0.6847]], "relaxed_in": "r²SCAN+rVV10", "starting_structure": "a calculated one from the Alexandria database"}, "ground_state": {"method": "r²SCAN+rVV10", "program": "our DFT code", "energy_above_hull_meV_per_atom": 0, "magnetic_order": "antiferromagnetic"}, "notes_on_the_results": {"notes": ["Part of Bi 6p lies far down, among the s bands, which pull its lower mark down to −12.4 eV, and can pull its centre too, which comes out at −4.90 eV, so neither is given as a value.", "Part of U 6d lies far down, among the s bands, which pull its lower mark down to −13.0 eV, and can pull its centre too, which comes out at −5.04 eV, so neither is given as a value.", "The highest energy at which Cs 5p holds most of the states is −8.65 eV, and the next band begins 3.65 eV above that.", "The remaining notes are on the crystal's structure and ground state.", "The spins lie 7.1 Å or more apart and hardly couple, so they would be paramagnetic at all but the lowest temperatures."]}, "run_times": {"this_property": ["Our DFT code, r²SCAN+rVV10 single point with density of states (22 atoms, 36 k-points, 280-point k-mesh for the density of states, spin-polarised): 1.9 min on 16 vCPUs (AMD EPYC)."]}}